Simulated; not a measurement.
{"defect": "interstitial O", "place": "5.7 Å into the amorphous InGaZn₄O₇ from interface 1, amorphous InGaZn₄O₇ under amorphous Al₂O₃", "stack": "amorphous Al₂O₃ on amorphous InGaZn₄O₇", "series": ["interstitial O in a stack of amorphous Al₂O₃ on amorphous InGaZn₄O₇, by its depth at interface 1, amorphous InGaZn₄O₇ under amorphous Al₂O₃"], "model": "The clean cell has 273 atoms and is 11.0 × 11.0 Å in the plane. It repeats 14 Å of amorphous InGaZn₄O₇ and 11 Å of amorphous Al₂O₃, with no vacuum. The periodic stack has 14 Å of amorphous InGaZn₄O₇ and 11 Å of amorphous Al₂O₃, with two abrupt interfaces and no hydrogen. Both glasses were melted and quenched together, with walls to keep their cations from mixing, on the learned potential NEP89, and then annealed on the learned potential PET-MAD, while a restraint kept the layers from polarising along the normal. This one was chosen from 10 that r²SCAN relaxed, by their energies, gaps, built-in fields and odd coordinations. r²SCAN aged it by keeping whichever of 490 local disturbances lowered it, and relaxed its atoms and its period at a fixed area. The disorder of so small a cell leaves a built-in field of about 0.6 V/nm in the amorphous Al₂O₃, in r²SCAN. It is one model of many possible local structures.", "method": "Plane-wave PAW DFT in our DFT code, with waves that fade out about a cutoff of 510 eV and end at 561, the one k-point (¼, ¼, ¼) and 0.01 eV of Gaussian smearing. The meta-GGA r²SCAN and the screened hybrid HSE06 each relaxed all the atoms, at a fixed lattice. The learned potential PET-MAD, which knows no charge, relaxed 126 starts near this site and proposed 32 forms. Rough neutral single points, and then the relaxed states' orbitals, suggested which charges could be stable with the Fermi level between about 0.0 and 4.1 eV on HSE06's scale below. No charge past ±4 was tried, nor past ±2 in a cell that differs from the clean one only by an O atom or an added H. r²SCAN relaxed the likeliest forms, and some that were built by rule, with the charge +2, +1, 0, −1 or −2. In each charge that it held, it also relaxed any new form among the lowest two that another learned potential found from those forms and 32 or more distortions. That search had two rounds, whose starts and forms are counted together, repeats included. The second had more and other distortions, and handed up to twice as many forms to r²SCAN. HSE06 relaxed the lowest of them and further starts, with the charge +2, +1, 0, −1 or −2. Each charge's lowest state was then solved again, in every functional, with a free spin and a search for lower electronic states. A charge counts only if it stays at the defect. Its periodic images are removed by this study's own solution of Komsa and Pasquarello's model, with a Gaussian charge and a fitted dipole between layers of calculated permittivity, lined up at the far atoms. As a check, HSE06 relaxed each state again in a cell of twice the area, without that search. A layer's band edges are calculated apart, in the same functional on a k-mesh, and lined up by the potential at its inner atoms. They are the bulk material's, and lack a thin layer's confinement, though a monolayer's are those of the lone sheet. A crystal's have r²SCAN's shift from spin–orbit coupling, which nothing else has, and a glass's lie in the tails of its bands. No energy has vibrations or temperature.", "known_errors": "Against 10 measured levels of dangling bonds at Si and SiC under SiO₂, HSE06 was 0.58 eV off on average (28% of the gap). That failed our check, as it did no better between like cases than predicting no change. On Si its +1/0 levels were on average 0.31 eV too low (28%), and its 0/−1 levels 0.13 eV too high (12%). On SiC those of a C adatom over a second-layer C, which may not be the measured centre, were 2.01 eV too high (62%). Against 46 measured levels of main-group defects in bulk crystals, placed in the middle of such stacks' channels, HSE06 gave a value for 43, and was 0.13 eV off on average (7% of the gap). That missed our marks, but beat predicting no change between like cases. Against 24 measured levels of transition metals placed likewise, HSE06 was 0.18 eV off on average (13% of the gap). That passed our check. Against 9 measured levels in insulators, which are less surely assigned, HSE06 gave a value for 7, and was 0.54 eV off on average (8% of the insulator's calculated gap), mostly too low. That missed our marks, but beat predicting no change between like cases. Against 36 measured valence offsets at insulators, HSE06 was 0.73 eV off on average (36% of their size), mostly too low. That missed our marks, but beat predicting no change between like cases. HSE06's isotropic hyperfine couplings were a median of 22% from 9 measured ones. That missed our marks, but beat predicting no change between like cases. A 4×4 k-mesh moved r²SCAN's formation energies of seven defects by up to 0.03 eV (about 1%) in a stack on Si that is 12 Å wide, and a Si vacancy's by 0.18 eV (about 5%) in one of 11 Å. The search for forms had one round unless the method says two, and it can miss a lower one, above all in a glass. After one round, a harder search put some charge over 0.1 eV lower in r²SCAN in 18 of 70 random defects, by 0.55 eV on average (19% of those formation energies) and up to 1.3. After two, a third round did so in 8 of 50 others, by 0.47 eV on average (23% of those formation energies) and up to 1.0. A state with fewer than two unpaired electrons had our DFT code's light search for lower electronic states, and its standard one lowered none of 180 such states. In 139 defects, VASP's r²SCAN levels on the same structures differed by 0.02 eV on average (0.8% of the first layer's HSE06 gap).", "notes": ["In HSE06 these atoms have left their sites in the clean stack, by up to 1.9 Å: in charge −2, O88. The energies and levels of such a charge include that rearrangement.", "In HSE06's charge −2 the stack has rebonded well beyond the defect, and an atom over 5 Å away has moved by over 1 Å. Its energy and levels include that rearrangement.", "In HSE06's charge +1, 0 and −2 the added atom has displaced one of the stack's own, which leaves O81 or O77 as the interstitial. ", "A cell of twice the area moves HSE06's energy of charge −2 by +0.33 eV, so the values aren't converged to better than that.", "A level within about 1 eV of an edge of amorphous InGaZn₄O₇ may be that of a carrier which the glass traps by itself, beside the defect.", "In charge −2 it lies 0.9 Å into the amorphous Al₂O₃ from interface 1, amorphous InGaZn₄O₇ under amorphous Al₂O₃.", "In HSE06 the valence band of amorphous Al₂O₃ reaches into the gap of amorphous InGaZn₄O₇, to 0.22 eV, so a level or a Fermi level under that lies in that band."], "conventions": "Edges, levels and orbitals count from each functional's own valence edge of amorphous InGaZn₄O₇, where that layer comes nearest to the defect. A formation energy has the Fermi level there, and exchanges atoms with O₂ molecules. Atoms keep their numbers in the clean stack. The near atoms' places count from the defect's centre, with z across the layers. Each is at its periodic image nearest that, so a bond may cross the cell's edge. An IAO charge is an atom's charge in our DFT code's intrinsic atomic orbitals. A distortion includes any shift of whole layers against each other, which so small a cell can exaggerate.", "band_edges_eV": {"HSE06": {"amorphous InGaZn₄O₇": {"valence": 0.0, "conduction": 2.47}, "amorphous Al₂O₃": {"valence": 0.22, "conduction": 5.66}}, "HISS": {"amorphous InGaZn₄O₇": {"valence": 0.0, "conduction": 3.4}, "amorphous Al₂O₃": {"valence": 0.14, "conduction": 6.65}}, "TASK": {"amorphous InGaZn₄O₇": {"valence": 0.0, "conduction": 2.25}, "amorphous Al₂O₃": {"valence": 0.09, "conduction": 6.2}}, "r²SCAN": {"amorphous InGaZn₄O₇": {"valence": 0.0, "conduction": 1.32}, "amorphous Al₂O₃": {"valence": 0.17, "conduction": 4.54}}}, "lowest held charges as the Fermi level rises through the gap of amorphous InGaZn₄O₇": {"HSE06": ["+1", "0", "−2"], "HISS": ["+1", "0", "−2"], "TASK": ["+1", "0", "−2"], "r²SCAN": ["+1", "0", "−2"]}, "charge_transition_levels": [{"charges": "+1/0", "eV": {"HSE06": 1.12, "HISS": 1.57, "TASK": 0.12, "r²SCAN": 0.16}, "against amorphous InGaZn₄O₇": {"in the gap": ["HSE06", "HISS", "TASK", "r²SCAN"]}, "in_HSE06": {"both_charges_can_be_the_lowest": true, "mass_weighted_distortion_angstrom_root_u": 6.9, "note": "The two charges differ in their bonds, so the distortion and any relaxation energy include that rebonding, which may have a barrier.", "from the edges of amorphous InGaZn₄O₇, eV": {"over_valence": 1.12, "under_conduction": 1.35}, "from the edges of amorphous Al₂O₃, eV": {"over_valence": 0.9, "under_conduction": 4.54}, "at the fixed atoms of charge +1": {"vertical_level_eV": 2.79, "relaxation_energy_eV": 1.66}, "eV in a cell of twice the area": 1.07}}, {"charges": "0/−2", "eV": {"HSE06": 1.66, "HISS": 2.11, "TASK": 0.62, "r²SCAN": 0.73}, "against amorphous InGaZn₄O₇": {"in the gap": ["HSE06", "HISS", "TASK", "r²SCAN"]}, "in_HSE06": {"both_charges_can_be_the_lowest": true, "mass_weighted_distortion_angstrom_root_u": 29.2, "note": "The two charges differ in their bonds, so the distortion and any relaxation energy include that rebonding, which may have a barrier.", "from the edges of amorphous InGaZn₄O₇, eV": {"over_valence": 1.66, "under_conduction": 0.81}, "from the edges of amorphous Al₂O₃, eV": {"over_valence": 1.44, "under_conduction": 4.0}, "eV in a cell of twice the area": 1.82}}], "charge_states": [{"charge": "+1", "formation_energy_eV": {"HSE06": -0.19, "HISS": -0.75, "r²SCAN": 0.62}, "in_HSE06": {"net_spin_moment_mu_B": 1, "atoms": [{"atom": "O274", "bonds_angstrom": {"Ga10": 1.791, "Zn23": 1.896, "Zn62": 1.942}, "bond_angles_degrees": [104.5, 121.4, 131.1], "iao_charge": -1.12}, {"atom": "O81", "bonds_angstrom": {"O138": 1.3, "Zn65": 1.978}, "bond_angles_degrees": [105.2], "iao_charge": -0.34, "iao_charge_in_the_clean_stack": -1.11}, {"atom": "O138", "bonds_angstrom": {"O81": 1.3, "In14": 2.201}, "bond_angles_degrees": [110.6], "iao_charge": -0.26, "iao_charge_in_the_clean_stack": -1.19}, {"atom": "Ga10", "bonds_angstrom": {"O274": 1.791, "O140": 1.827, "O258": 1.838, "O128": 1.903}, "bond_angles_degrees": [94.6, 103.1, 104.9, 105.8, 113.0, 129.7], "iao_charge": 1.01, "iao_charge_in_the_clean_stack": 1.0}, {"atom": "Zn23", "bonds_angstrom": {"O274": 1.896, "O122": 1.967, "O74": 2.054, "O197": 2.211}, "bond_angles_degrees": [81.3, 86.4, 96.9, 98.0, 126.9, 164.5], "iao_charge": 1.52, "iao_charge_in_the_clean_stack": 1.51}, {"atom": "Zn62", "bonds_angstrom": {"O142": 1.932, "O274": 1.942, "O114": 1.958, "O239": 2.196}, "bond_angles_degrees": [74.7, 105.9, 110.6, 112.7, 115.4, 133.8], "iao_charge": 1.52, "iao_charge_in_the_clean_stack": 1.52}, {"atom": "Zn65", "bonds_angstrom": {"O92": 1.92, "O81": 1.978, "O136": 1.98, "O76": 2.007}, "bond_angles_degrees": [91.0, 101.9, 109.5, 111.7, 113.8, 123.5], "iao_charge": 1.48, "iao_charge_in_the_clean_stack": 1.46}], "new_bonds_angstrom": {"Ga10–O274": 1.79, "In14–O249": 2.17, "Zn23–O197": 2.21, "Zn23–O274": 1.9, "Zn62–O274": 1.94, "Zn65–O81": 1.98, "O81–O138": 1.3}, "broken_bonds_angstrom": {"Ga10–O81": 2.83, "Zn23–O81": 3.0, "Zn23–O138": 3.15, "Zn62–O81": 4.82, "Zn65–O138": 2.64}, "largest_move_of_a_host_atom_angstrom": {"within 5 Å": 3.02, "beyond": 0.32}, "hirshfeld_spins": {"O81": 0.48, "O138": 0.46}, "hyperfine_couplings_MHz": [{"atom": "O81", "isotope": "O-17", "isotropic": -48.4, "principal_values": [-228.8, 39.7, 43.9]}, {"atom": "O138", "isotope": "O-17", "isotropic": -46.3, "principal_values": [-218.1, 37.1, 42.1]}, {"atom": "In14", "isotope": "In-115", "isotropic": -39.5, "principal_values": [-42.5, -40.4, -35.7]}, {"atom": "Zn65", "isotope": "Zn-67", "isotropic": -9.1, "principal_values": [-10.9, -9.1, -7.2]}], "localised_orbitals": [{"eV": 2.27, "spin": "down", "filling": 0.0, "share_on_the_near_atoms": 0.92, "largest_shares": {"O81": 0.45, "O138": 0.43}}], "included_correction_for_periodic_images_eV": 0.06, "near_atoms_angstrom": {"O274": [0.02, -0.11, -0.07], "Ga10": [1.39, 0.9, -0.64], "Zn23": [-1.72, 0.1, -0.77], "Zn62": [0.64, -0.85, 1.62], "O258": [2.55, 0.97, 0.79], "O74": [-1.51, 2.02, -1.49], "O122": [-2.45, -1.62, -0.15], "O128": [2.45, -0.33, -1.63], "O81": [0.19, 0.13, -3.08], "O248": [-1.5, 2.2, 1.66], "O142": [2.24, -1.84, 1.21], "O114": [0.05, 0.2, 3.16], "O140": [1.38, 2.57, -1.36], "O138": [0.01, -1.16, -3.08], "In14": [1.66, -2.18, -2.05], "O239": [-0.81, -2.13, 2.67], "Ga5": [-1.76, 3.12, -0.04], "O197": [-3.51, 0.86, 0.3], "Zn65": [-0.51, 0.76, -4.82], "O76": [-1.94, 2.13, -4.51], "O136": [-1.88, -0.62, -5.23], "O92": [0.6, 1.12, -6.34]}}, "change of HSE06's formation energy in a cell of twice the area, eV": 0.06, "higher_forms_without_the_electronic_search": {"r²SCAN": [{"eV_higher": 0.42, "net_spin_moment_mu_B": 1, "new_bonds_angstrom": {"Ga10–O274": 1.79, "In14–O81": 2.25, "Zn23–O274": 1.95, "Zn28–O91": 2.18, "Zn45–O81": 2.06, "Zn62–O274": 1.92, "O81–O219": 1.35}, "broken_bonds_angstrom": {"Ga10–O81": 3.85, "In14–O219": 3.15, "Zn23–O81": 3.34, "Zn28–O219": 2.61, "Zn45–O219": 2.52, "Zn62–O81": 3.06}}, {"eV_higher": 0.56, "net_spin_moment_mu_B": 1, "new_bonds_angstrom": {"Ga10–O274": 1.79, "In14–O81": 2.22, "Zn23–O274": 1.95, "Zn62–O274": 1.93, "O81–O219": 1.37}, "broken_bonds_angstrom": {"Ga10–O81": 3.76, "In14–O219": 2.98, "Zn23–O81": 2.83, "Zn28–O219": 2.84, "Zn62–O81": 3.11}}, {"eV_higher": 0.74, "net_spin_moment_mu_B": 1, "new_bonds_angstrom": {"Zn62–O258": 2.11, "Zn62–O274": 2.05, "O81–O274": 1.33}, "broken_bonds_angstrom": {"Zn62–O81": 2.85, "Zn62–O239": 2.98}}, {"eV_higher": 0.93, "net_spin_moment_mu_B": 1, "new_bonds_angstrom": {"Zn23–O274": 2.05, "O81–O274": 1.36}, "broken_bonds_angstrom": {"Zn23–O81": 2.65}}, {"eV_higher": 1.02, "net_spin_moment_mu_B": 1, "new_bonds_angstrom": {"Ga10–O274": 1.9, "Zn62–O274": 2.1, "O81–O274": 1.38}, "broken_bonds_angstrom": {"Ga10–O81": 2.67, "Zn62–O81": 2.39}}]}}, {"charge": "0", "formation_energy_eV": {"HSE06": 0.94, "HISS": 0.82, "r²SCAN": 0.78}, "in_HSE06": {"net_spin_moment_mu_B": 0, "atoms": [{"atom": "O274", "bonds_angstrom": {"Ga10": 1.789, "Zn62": 1.911, "Zn23": 1.925}, "bond_angles_degrees": [106.9, 113.1, 138.4], "iao_charge": -1.12}, {"atom": "Ga10", "bonds_angstrom": {"O274": 1.789, "O140": 1.835, "O258": 1.861, "O128": 1.908}, "bond_angles_degrees": [92.4, 102.0, 102.6, 107.7, 116.7, 127.5], "iao_charge": 1.0, "iao_charge_in_the_clean_stack": 1.0}, {"atom": "O81", "bonds_angstrom": {"O138": 1.471, "Zn65": 1.899}, "bond_angles_degrees": [101.2], "iao_charge": -0.68, "iao_charge_in_the_clean_stack": -1.11}, {"atom": "Zn23", "bonds_angstrom": {"O274": 1.925, "O122": 2.007, "O138": 2.114, "O74": 2.132, "O111": 2.235}, "iao_charge": 1.52, "iao_charge_in_the_clean_stack": 1.51}, {"atom": "Zn62", "bonds_angstrom": {"O274": 1.911, "O142": 1.927, "O114": 1.962, "O239": 2.23}, "bond_angles_degrees": [74.0, 108.4, 110.3, 110.7, 115.5, 132.3], "iao_charge": 1.52, "iao_charge_in_the_clean_stack": 1.52}, {"atom": "Zn65", "bonds_angstrom": {"O81": 1.899, "O92": 1.948, "O136": 1.97, "O76": 2.081}, "bond_angles_degrees": [89.0, 106.2, 106.8, 109.4, 112.8, 125.9], "iao_charge": 1.48, "iao_charge_in_the_clean_stack": 1.46}, {"atom": "O138", "bonds_angstrom": {"O81": 1.471, "Zn23": 2.114, "In14": 2.135}, "bond_angles_degrees": [91.9, 100.8, 119.6], "iao_charge": -0.62, "iao_charge_in_the_clean_stack": -1.19}], "new_bonds_angstrom": {"Ga10–O274": 1.79, "In14–O249": 2.35, "Zn23–O274": 1.93, "Zn62–O274": 1.91, "Zn65–O81": 1.9, "O81–O138": 1.47}, "broken_bonds_angstrom": {"Ga10–O81": 2.59, "Zn23–O81": 2.62, "Zn62–O81": 4.77, "Zn65–O138": 2.62}, "largest_move_of_a_host_atom_angstrom": {"within 5 Å": 2.97, "beyond": 0.28}, "included_correction_for_periodic_images_eV": 0.0, "near_atoms_angstrom": {"O274": [0.0, 0.0, 0.0], "Ga10": [1.38, 0.87, -0.73], "Zn62": [0.64, -0.81, 1.61], "Zn23": [-1.51, -0.15, -1.19], "O258": [2.57, 0.98, 0.7], "O138": [-0.29, -1.0, -2.7], "O74": [-1.54, 1.96, -1.48], "O122": [-2.42, -1.63, -0.19], "O128": [2.46, -0.41, -1.64], "O81": [0.3, 0.3, -3.02], "O142": [2.23, -1.84, 1.24], "O248": [-1.54, 2.21, 1.7], "O114": [0.05, 0.2, 3.18], "O140": [1.39, 2.59, -1.39], "In14": [1.44, -2.12, -2.15], "O239": [-0.82, -2.12, 2.67], "Ga5": [-1.76, 3.05, -0.04], "O111": [-3.3, -0.17, -2.53], "Zn65": [-0.42, 0.63, -4.74], "O76": [-1.87, 2.1, -4.49], "O136": [-1.84, -0.64, -5.23], "O92": [0.6, 1.11, -6.33]}}, "change of HSE06's formation energy in a cell of twice the area, eV": 0.01, "higher_forms_without_the_electronic_search": {"r²SCAN": [{"eV_higher": 0.46, "net_spin_moment_mu_B": 0, "new_bonds_angstrom": {"Ga10–O274": 1.79, "In14–O81": 2.12, "Zn23–O274": 1.95, "Zn28–O81": 2.13, "Zn62–O274": 1.92, "O81–O219": 1.5}, "broken_bonds_angstrom": {"Ga10–O81": 3.77, "In14–O219": 2.91, "Zn23–O81": 2.94, "Zn28–O219": 2.51, "Zn62–O81": 2.88}}, {"eV_higher": 0.55, "net_spin_moment_mu_B": 0, "new_bonds_angstrom": {"Ga10–O274": 1.8, "In14–O81": 2.21, "In14–O249": 2.36, "Zn23–O274": 1.93, "Zn62–O274": 1.9, "Zn65–O81": 1.93, "O81–O138": 1.52}, "broken_bonds_angstrom": {"Ga10–O81": 3.69, "Zn23–O81": 3.33, "Zn62–O81": 5.28, "Zn65–O138": 2.78}}, {"eV_higher": 0.63, "net_spin_moment_mu_B": 0, "new_bonds_angstrom": {"Ga5–O274": 1.97, "Al185–O274": 1.89, "O248–O274": 1.47}, "broken_bonds_angstrom": {"Ga5–O248": 2.74, "Ga9–O104": 2.6, "Al185–O248": 2.43}}, {"eV_higher": 0.67, "net_spin_moment_mu_B": 0, "new_bonds_angstrom": {"In14–O274": 2.38, "Zn62–O274": 1.97, "O81–O274": 1.5}, "broken_bonds_angstrom": {"Zn62–O81": 2.62}}, {"eV_higher": 0.72, "net_spin_moment_mu_B": 0, "new_bonds_angstrom": {"Ga4–O274": 1.96, "Ga5–O274": 1.97, "O248–O274": 1.47}, "broken_bonds_angstrom": {"Ga4–O248": 2.46, "Ga5–O248": 2.75, "Ga9–O104": 2.66}}, {"eV_higher": 0.76, "net_spin_moment_mu_B": 0, "new_bonds_angstrom": {"Ga5–O274": 1.9, "Zn34–O274": 2.0, "Al185–O274": 2.02, "O248–O274": 1.51}, "broken_bonds_angstrom": {"Ga5–O248": 3.1}}, {"eV_higher": 0.95, "net_spin_moment_mu_B": 0, "new_bonds_angstrom": {"Ga4–O274": 1.88, "O248–O274": 1.47}, "broken_bonds_angstrom": {"Ga4–O248": 2.71, "Ga9–O104": 2.76}}]}}, {"charge": "−2", "formation_energy_eV": {"HSE06": 4.26, "HISS": 5.04, "r²SCAN": 2.24}, "in_HSE06": {"net_spin_moment_mu_B": 0, "atoms": [{"atom": "O274", "bonds_angstrom": {"Ga3": 1.852, "Ga9": 1.876, "Ga4": 1.885}, "bond_angles_degrees": [107.6, 115.6, 116.3], "iao_charge": -0.78}, {"atom": "Ga3", "bonds_angstrom": {"O102": 1.814, "O259": 1.815, "O274": 1.852, "O140": 1.905}, "bond_angles_degrees": [102.0, 104.1, 105.1, 106.4, 117.6, 119.4], "iao_charge": 0.99, "iao_charge_in_the_clean_stack": 0.97}, {"atom": "O77", "bonds_angstrom": {"Ga4": 1.767, "Al186": 1.803, "Zn38": 1.91}, "bond_angles_degrees": [97.5, 123.6, 135.8], "iao_charge": -0.99, "iao_charge_in_the_clean_stack": -0.79}, {"atom": "O88", "bonds_angstrom": {"Zn41": 1.879, "Zn55": 1.926, "In18": 2.135}, "bond_angles_degrees": [98.0, 109.4, 113.7], "iao_charge": -1.19, "iao_charge_in_the_clean_stack": -1.2}, {"atom": "Ga4", "bonds_angstrom": {"O77": 1.767, "O115": 1.828, "O215": 1.861, "O274": 1.885}, "bond_angles_degrees": [95.9, 104.1, 108.5, 114.3, 114.4, 116.7], "iao_charge": 1.14, "iao_charge_in_the_clean_stack": 1.13}, {"atom": "O248", "bonds_angstrom": {"Al185": 1.802, "Ga5": 1.826, "Zn34": 2.013}, "bond_angles_degrees": [90.0, 100.2, 114.1], "iao_charge": -0.95, "iao_charge_in_the_clean_stack": -0.84}, {"atom": "Ga9", "bonds_angstrom": {"O247": 1.772, "O258": 1.782, "O237": 1.868, "O274": 1.876}, "bond_angles_degrees": [92.7, 98.2, 104.1, 115.0, 124.3, 124.4], "iao_charge": 1.08, "iao_charge_in_the_clean_stack": 1.06}, {"atom": "O104", "bonds_angstrom": {"Al186": 1.933, "Al146": 1.945, "Zn24": 2.007, "Zn38": 2.035}, "bond_angles_degrees": [89.5, 91.2, 100.3, 105.1, 126.9, 147.7], "iao_charge": -1.08, "iao_charge_in_the_clean_stack": -1.06}], "new_bonds_angstrom": {"Ga3–O274": 1.85, "Ga4–O274": 1.89, "Ga9–O274": 1.88, "In18–O88": 2.14, "Zn38–O77": 1.91, "O77–Al186": 1.8, "O104–Al146": 1.95}, "broken_bonds_angstrom": {"Ga3–O77": 3.63, "Ga3–O88": 4.23, "Ga4–O248": 3.28, "Ga9–O77": 3.2, "Ga9–O104": 3.33, "In16–O271": 2.95, "Zn41–O208": 2.72, "Zn55–O90": 2.69, "Zn64–O88": 2.74}, "largest_move_of_a_host_atom_angstrom": {"within 5 Å": 2.61, "beyond": 1.91}, "included_correction_for_periodic_images_eV": 0.1, "near_atoms_angstrom": {"O81": [0.05, 0.0, -0.14], "Zn62": [0.55, -0.81, 1.57], "Ga10": [1.42, 0.96, -0.73], "Zn23": [-1.49, -0.16, -1.34], "O122": [-2.39, -1.59, -0.24], "O258": [2.72, 0.87, 0.55], "O74": [-1.55, 1.98, -1.51], "O128": [2.3, -0.28, -1.9], "O142": [2.22, -1.74, 1.08], "O138": [-0.44, -0.61, -3.03], "In14": [1.04, -1.83, -2.41], "O114": [0.07, 0.12, 3.21], "O248": [-1.85, 2.15, 1.63], "O140": [1.45, 2.75, -1.38], "O239": [-0.88, -2.11, 2.61], "O274": [1.33, 2.9, 1.53], "Ga5": [-1.91, 2.98, 0.0], "Al185": [-3.25, 1.08, 1.96], "Ga3": [1.16, 3.98, 0.04], "Ga9": [3.1, 2.28, 1.58], "O259": [-0.62, 4.37, -0.02], "Ga4": [0.67, 3.6, 3.16], "Zn41": [2.42, 3.32, -3.13], "O115": [0.65, 2.4, 4.54], "Zn34": [-2.66, 3.58, 2.79], "O247": [3.82, 2.17, 3.2], "O237": [4.53, 3.11, 0.71], "O215": [-0.83, 4.68, 2.97], "O102": [2.31, 5.36, 0.27], "Zn38": [2.64, -4.96, 2.35], "O77": [2.07, 4.62, 3.49], "Zn55": [3.37, -4.79, -2.53], "O88": [2.5, 5.07, -3.81], "Zn24": [-5.5, 3.44, 2.66], "Al186": [3.59, 4.46, 4.45], "O104": [4.38, 5.1, 2.8], "Al146": [-5.24, -4.54, 2.62], "In18": [3.89, 5.31, -5.42]}}, "change of HSE06's formation energy in a cell of twice the area, eV": 0.33, "higher_forms_without_the_electronic_search": {"r²SCAN": [{"eV_higher": 0.29, "net_spin_moment_mu_B": 0, "new_bonds_angstrom": {"Ga3–O274": 2.04, "Ga4–O274": 2.06, "Ga5–O274": 1.99, "Ga10–O274": 1.95, "In14–O81": 2.36, "In18–O88": 2.13, "Zn34–O248": 2.0, "Zn38–O77": 2.09, "Zn65–O98": 2.22}, "broken_bonds_angstrom": {"Ga3–O88": 4.36, "Ga9–O104": 2.88, "Zn38–O269": 2.73, "Zn41–O98": 2.55, "Zn64–O88": 2.87}}, {"eV_higher": 0.68, "net_spin_moment_mu_B": 0, "new_bonds_angstrom": {"Ga3–O219": 1.88, "Ga9–O102": 2.17, "Ga10–O77": 1.92, "Ga10–O274": 1.77, "In14–O81": 2.06, "Zn23–O274": 1.9, "Zn28–O81": 1.96, "Zn45–O81": 1.98, "Zn52–O219": 2.26, "Zn54–O111": 2.1, "Zn62–O274": 1.91}, "broken_bonds_angstrom": {"Ga3–O77": 3.18, "Ga10–O81": 3.92, "Ga10–O128": 3.16, "In14–O219": 3.49, "Zn23–O111": 2.8, "Zn28–O219": 2.34, "Zn41–O208": 2.87, "Zn45–O102": 3.35, "Zn54–O85": 3.27, "Zn55–O90": 2.76, "Zn62–O81": 2.66}}, {"eV_higher": 0.77, "net_spin_moment_mu_B": 0, "new_bonds_angstrom": {"Ga4–O274": 1.95, "Ga5–O274": 1.92, "Ga10–O274": 1.89, "In14–O81": 2.29, "Zn34–O248": 1.92, "Zn38–O77": 2.05}, "broken_bonds_angstrom": {"Ga9–O104": 2.89, "Zn38–O269": 2.85}}, {"eV_higher": 0.85, "net_spin_moment_mu_B": 0, "new_bonds_angstrom": {"Ga4–O274": 1.94, "Ga9–O274": 2.0, "Ga10–O274": 2.11, "In14–O81": 2.43, "Zn38–O77": 2.06, "Zn62–O274": 2.04}, "broken_bonds_angstrom": {"Ga9–O104": 3.08, "Zn38–O269": 2.69, "Zn62–O239": 2.68}}, {"eV_higher": 0.89, "net_spin_moment_mu_B": 0, "new_bonds_angstrom": {"Zn23–O197": 2.18, "Zn23–O274": 2.05, "Zn34–O248": 1.94, "Zn54–O138": 2.02, "Al180–O274": 1.92, "Al185–O274": 1.78}, "broken_bonds_angstrom": {"Zn23–O111": 3.15, "Zn23–O138": 3.83, "Zn34–O215": 2.39, "Zn62–O239": 2.73, "Zn64–O90": 2.84, "O101–Al149": 2.61, "Al185–O248": 2.64}}]}}], "HSE06's levels beyond that range, without the electronic search, eV": {"+2/+1": -0.8}, "charges_tried_and_not_held": {"HSE06": {"−1": "the charge or a change of bonds went elsewhere in the stack"}, "r²SCAN": {"−1": "a hole lay in the stack's own filled states, wholly or in part"}}, "agreement_of_the_functionals": {"formation_energies_of_one_sign": "2 of 3"}, "run_times": ["r²SCAN relaxation in our DFT code, 43 runs (273 to 274 atoms): 41 to 961 s each on 16 vCPUs (AMD EPYC, AMD EPYC 9755, Intel Xeon, Intel Xeon 6975P-C, Intel Xeon Platinum 8375C, Intel Xeon Platinum 8488C).", "search of the defect's forms with the learned potential PET-MAD, 2 runs (274 atoms): 712 to 722 s each on 16 vCPUs (AMD EPYC).", "r²SCAN single point with a search for lower states in our DFT code, 5 runs (273 to 274 atoms): 156 to 428 s each on 16 vCPUs (AMD EPYC, Intel Xeon, Intel Xeon 6975P-C).", "r²SCAN rough single points on the proposed forms in our DFT code, 8 runs (274 atoms): 123 to 360 s each on 16 vCPUs (AMD EPYC, Intel Xeon, Intel Xeon 6975P-C).", "relaxations with a learned potential, and not DFT, 6 runs (274 atoms): 10 to 21 s each on one shared H100.", "HSE06 relaxation in our DFT code, 4 runs (273 to 274 atoms): 400 to 1,777 s each on 16 vCPUs (AMD EPYC, Intel Xeon).", "HSE06 single point with a search for lower states in our DFT code, 6 runs (273 to 274 atoms): 607 to 7,231 s each on 32 vCPUs (AMD EPYC, Intel Xeon).", "HSE06 relaxation in our DFT code, 2 runs (274 atoms): 592 to 3,145 s each on 32 vCPUs (AMD EPYC).", "HISS single point with a search for lower states in our DFT code, 4 runs (273 to 274 atoms): 625 to 1,382 s each on 32 vCPUs (AMD EPYC, Intel Xeon).", "TASK single point with a search for lower states in our DFT code, 4 runs (273 to 274 atoms): 135 to 1,160 s each on 16 vCPUs (AMD EPYC, Intel Xeon).", "HSE06 relaxation in our DFT code (546 atoms): 30 s on one H200.", "HSE06 relaxation in our DFT code, 3 runs (547 atoms): 45 to 114 s each on one H100."]}